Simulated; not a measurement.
{"material": "amorphous Sb₂₄As₁₇Se₅₁Te₈", "nominal_atomic_percent": {"As": 17.0, "Sb": 24.0, "Se": 51.0, "Te": 8.0}, "how_its_cells_were_made": "A learned potential (a NEP) cooled 6 melts of about 100 atoms (starting temperature 1200 K) at 0.7 K/ps, under 0.3 GPa, and another, PET-MAD, annealed them. VASP, in r²SCAN+rVV10 without spin, then relaxed each glass's atoms and volume at 0 K. The melts were cooled under a load, which was chosen to bring six trial glasses near their measured densities. So fast a quench leaves more disorder than a real glass has, and the composition may really crystallise or unmix.", "cells": 6, "density": {"method": "The volume that VASP's r²SCAN+rVV10 gave after the learned potential's quench.", "known_error": "It was about 4% under the measured density in 32 chalcogenide glasses and films.", "g_per_cm3": 5.03}, "thermal_conductivity": {"method": "Calculated by the harmonic theory of Allen and Feldman, in r²SCAN+rVV10 without spin, by our plane-wave PAW DFT code. That relaxed each cell's atoms again at its volume, to 0.003 eV/Å, and found its force constants by perturbation theory, at 300 eV and Γ. They were interpolated to 4×4×4 wavevectors, with the long-ranged forces of the Born charges. Those forces are left out in cells 1, 3 and 6, where the filled and empty levels at that k-point, which may be a defect's, lie within 0.5 eV, and the levels there are smeared by 0.05 eV. A mode's diffusivity sums its couplings to the others by the heat flux, and we gave that sum's delta function a Gaussian's standard deviation of 0.33 to 0.35 meV, which is four spacings of the lower half of the modes. The modes have Bose–Einstein statistics, and the structure is frozen at every temperature. Anharmonicity, the long free paths of sound waves, any electrons' heat and a film's interfaces are left out.", "known_error": "It usually reads low, and it failed its check on changes. For about 35 chalcogenide glasses and films at room temperature, it gave a median of about 0.75 of the measured value, and 0.6 to 1.15 for eight in ten. Most bulk selenides read about 0.7, as did Ge₂Sb₂Te₅, the best-measured film, while one laboratory's films and two Te-rich glasses mostly read high. It followed the changes among bulk Ge–Ga–Se glasses, but among like tellurides it did worse than assuming none. Other temperatures are unchecked, and many such glasses soften or crystallise below 600 K.", "numerical_tests": "In tests on about ten chalcogenide cells, another k-point moved the value at 300 K by up to 4%, and the recommended 500 eV by about 1% at most. Leaving out the Born charges' forces lowered it by 2 to 6%. VASP's force constants, with our own sum, gave 7% more in one cell. Twice the atoms moved GeSe₂'s by −1 ± 3%.", "cautions": ["Some of these results are doubtful; see the notes after them."], "at_300_k_w_per_m_k": 0.156, "its_standard_error_over_the_cells": 0.003, "by_cell_at_300_k_w_per_m_k": {"1": 0.165, "2": 0.155, "3": 0.159, "4": 0.151, "5": 0.145, "6": 0.161}, "thermal_diffusivity_at_300_k_mm2_per_s": 0.119, "by_temperature_w_per_m_k": {"100 K": 0.142, "150 K": 0.15, "200 K": 0.153, "250 K": 0.155, "300 K": 0.156, "400 K": 0.157, "500 K": 0.157, "600 K": 0.158}, "notes_on_the_results": {"cautions": ["In cells 1, 4 and 6, some interpolated modes away from Γ are imaginary, and are left out."]}}, "minimum_thermal_conductivity": {"method": "Cahill and Pohl's formula, for comparison, with the speeds of sound from Voigt's averages of VASP's r²SCAN+rVV10 elastic constants. For those a learned potential proposed how the ions follow a strain.", "known_error": "It reads high. For about 35 chalcogenides, the value at 300 K was a median 1.3 times the measured one, and 1.1 to 2.1 for eight in ten. Such cells' Young's moduli average about 14% under the measured ones, so the speeds are probably a little low.", "longitudinal_and_transverse_speeds_km_per_s": [2.23, 1.16], "at_300_k_w_per_m_k": 0.26, "at_high_temperature_w_per_m_k": 0.26}, "thermodynamics": {"method": "Our harmonic sums over the same r²SCAN+rVV10 modes of our DFT code, at constant volume.", "known_error": "They weren't checked against measurements. They leave out anharmonicity, expansion, the glass transition and the configurational entropy.", "heat_capacity_j_per_g_k": {"100 K": 0.204, "150 K": 0.234, "200 K": 0.248, "250 K": 0.256, "300 K": 0.26, "400 K": 0.264, "500 K": 0.266, "600 K": 0.267}, "vibrational_entropy_at_300_k_j_per_k_and_mole_of_atoms": 44.6, "zero_point_energy_mev_per_atom": 22.7}, "vibrations": {"method": "Our sums over the same harmonic r²SCAN+rVV10 modes and Allen–Feldman diffusivities of our DFT code, with the cells pooled. A participation ratio is 1 where all atoms share a mode's energy equally.", "known_error": "They weren't checked against measurements. In four cells of various glasses, VASP's wavenumbers agreed within about 5 cm⁻¹ (root mean square). So small a cell describes the lowest band poorly, and overstates a localised mode's participation ratio.", "columns": ["per cent of the modes", "their mean diffusivity in mm²/s", "per cent of the conductivity at 300 K", "their mean participation ratio at Γ", "per cent of the infrared intensity at Γ, by the Born charges of cells 2, 4 and 5"], "by_wavenumber_per_cm": {"0 to 20": [3.0, 0.476, 12.5, 0.39, 0.7], "20 to 40": [9.8, 0.282, 24.1, 0.47, 2.4], "40 to 60": [12.4, 0.196, 20.9, 0.48, 4.1], "60 to 80": [12.7, 0.144, 15.9, 0.46, 5.4], "80 to 100": [11.0, 0.109, 10.3, 0.4, 6.6], "100 to 120": [8.1, 0.068, 4.7, 0.3, 6.2], "120 to 140": [4.4, 0.033, 1.2, 0.15, 7.3], "140 to 160": [3.8, 0.033, 1.0, 0.11, 7.4], "160 to 180": [5.2, 0.046, 2.0, 0.14, 21.3], "180 to 200": [8.2, 0.048, 3.2, 0.2, 16.6], "200 to 220": [8.8, 0.04, 2.8, 0.19, 9.3], "220 to 240": [6.1, 0.019, 0.9, 0.11, 6.3], "240 to 260": [4.7, 0.012, 0.4, 0.07, 4.6], "260 to 280": [1.7, 0.005, 0.1, 0.04, 1.8], "280 to 300": [0.1, 0.0, 0.0, 0.02, 0.0]}}, "dielectric_response": {"method": "Perturbation theory in r²SCAN+rVV10 by our DFT code, on one shifted k-point, with the ions' part from the harmonic modes at Γ. One soft mode can dominate that part in a cell, so these are medians over cells 2, 4 and 5.", "known_error": "These weren't checked against measurements, and defect levels in a quenched cell's gap can inflate them. In 99 chalcogenide cells the electronic constant was a median 6% above that of a method in VASP, and the static one 9%. In cells 2, 4 and 5, the program warned that the k-points may be too few for this response.", "electronic_dielectric_constant": 10.2, "static_dielectric_constant": 23.1, "mean_born_charges_e": {"As": 1.57, "Sb": 3.12, "Se": -1.83, "Te": -0.84}}, "run_times": ["r²SCAN+rVV10 relaxation, perturbation theory and Allen–Feldman sums in our DFT code, 3 runs (98 to 102 atoms): 1,040 to 1,154 s each on 16 vCPUs (AMD EPYC).", "r²SCAN+rVV10 relaxation, perturbation theory with a field and Allen–Feldman sums in our DFT code, 3 runs (98 to 102 atoms): 1,091 to 1,335 s each on 16 vCPUs (AMD EPYC)."]}